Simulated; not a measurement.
{"formula": "YCuMnTe3", "space_group": "Cmcm", "property": "infrared spectrum", "method": {"name": "r²SCAN+rVV10, from the harmonic vibrations at Γ and the Born charges, with those charges from Berry phases, and with the electronic permittivity in PBEsol+U (U = 3.9 eV on Mn)", "program": "dft", "known_error": "In our tests of r²SCAN on 200 measured infrared and Raman lines of 41 crystals, half of the frequencies were within 1.6% and nine in ten within 7%, soft ones worst, but no intensity was compared with a measurement; none of those tests was on a magnet."}, "notes": ["By symmetry, the optical modes are 5Ag + 4B1g + B2g + 5B3g, seen in Raman spectra alone; 6B1u + 6B2u + 4B3u, seen in infrared spectra alone; and 2Au, seen in neither.", "Only a few kinds of bond are examined in naming a mode's motion, so it may also stretch others.", "The lines are at their harmonic, transverse frequencies. Stability away from Γ wasn't calculated. Intensities are areas, averaged over directions and for a mole of the formula as it's written. A relative one has the largest as 100, and is null where symmetry forbids the line. Brackets give the direction of the field that is absorbed. Only the main shares of the kinetic energy are given.", "The remaining notes are on the crystal's structure and ground state.", "The ground state's two gaps alone don't show whether spin–orbit coupling has inverted the bands.", "Without a U, the gap in r²SCAN+rVV10 of a compound with moments on an open d shell can be several times too narrow.", "With spin–orbit coupling a gap in r²SCAN+rVV10 is usually too narrow, unless the bands are inverted, so it needn't be nearer the real one than the gap without.", "r²SCAN+rVV10 can choose the wrong magnetic order, or give one to a crystal that really has none."], "caution": "Some of these results are doubtful; see the notes after them.", "values": {"infrared_active_lines": 16, "strongest_line_cm-1": null}, "structure": {"cell": {"a": 4.131, "b": 14.502, "c": 11.302}, "sites": [["Y", "4a", 0, 0, 0], ["Cu", "4c", 0, 0.479, 0.25], ["Mn", "4c", 0, 0.8669, 0.25], ["Te", "4c", 0, 0.0857, 0.25], ["Te", "8f", 0, 0.3527, 0.0742]], "relaxed_in": "r²SCAN+rVV10", "starting_structure": "a calculated one from the Open Quantum Materials Database"}, "ground_state": {"method": "r²SCAN+rVV10", "program": "dft", "energy_above_hull_meV_per_atom": 83, "magnetic_order": "antiferromagnetic"}, "notes_on_the_results": {"notes": ["HSE06 gave no electronic permittivity. The response to a field didn't converge with the k-points of our usual mesh, and no finer one was run. So PBEsol stood in for HSE06, with a U of 3.9 eV on Mn. In our tests PBEsol+U's value was 8 to 34% above HSE06's in seven magnets, and 81% in one with a narrow gap, so it doesn't compare well with another crystal's in HSE06. In PBEsol+U the least direct gap is only 0.24 eV, under our limit of 0.3 eV, below which the response to a field may not be converged. So the spectrum's numbers are only as calculated, and none but the number of lines counts as a value.", "The second strongest line, at 142 cm⁻¹, is 84% as strong as the strongest, so a small error could make them change places.", "The Born charges, as means over directions and each element's atoms, are 3.89 for Y, 0.14 for Cu, 2.31 for Mn and −2.11 for Te. A line's dipole needn't follow from the mean Born charges, since their principal values run from 1.48 to 5.53 for Y, from 1.15 to 3.83 for Mn and from −3.76 to −0.90 for Te.", "The highest longitudinal wave lies at 205 cm⁻¹.", "Spin–orbit coupling may invert the bands, and these values, which leave it out, could then be far off."]}, "run_times": {"this_property": ["r²SCAN+rVV10 finite-difference Γ-point phonons with their ground state (12 atoms, 108 k-points, spin-polarised): 11 min on 16 vCPUs (Intel Xeon).", "r²SCAN+rVV10 single point with Berry-phase polarisation, 16 runs (12 atoms, 324 k-points, spin-polarised): 37 s to 2.8 min each on 16 vCPUs, summing to 25 min.", "HSE06 single point (12 atoms, 24 k-points, spin-polarised): 1.9 min on 16 vCPUs (Intel Xeon).", "HSE06 DFPT permittivity and Born charges with their ground state (12 atoms, 24 k-points, spin-polarised): 38 min on 32 vCPUs (Intel Xeon).", "PBEsol+U single point, 5 runs (12 atoms, spin-polarised): from 16 s (20 k-points, light settings) to 51 s (108 k-points) on 4 vCPUs (Intel Xeon), summing to 2.3 min.", "PBEsol+U search for the lowest filling of the orbitals, 2 runs (12 atoms, 10 k-points, spin-polarised, light settings): 24 to 27 s each on 4 vCPUs (Intel Xeon).", "PBEsol+U single point with band energies (12 atoms, 108 k-points, bands at 100 k-points, spin-polarised): 46 s on 16 vCPUs (Intel Xeon).", "PBEsol+U single point with band energies (12 atoms, 108 k-points, bands at 9 k-points, spin-polarised): 58 s on 4 vCPUs (Intel Xeon).", "PBEsol+U DFPT permittivity and Born charges with their ground state (12 atoms, 108 k-points, 300-point k-mesh for the density and further k-points of its own for the field's response, spin-polarised): 6.4 min on 32 vCPUs (Intel Xeon).", "Together these used 34 vCPU-hours."]}}